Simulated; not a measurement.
{"formula": "Ti6AlSi", "space_group": "P-6m2", "property": "surface energy and work function", "of": {"face": "(0 0 0 1)", "terminations": ["Ti3Al, with Ti3Si at 2.29 Å beneath it as cut", "Ti3Si, with Ti3Al at 2.29 Å beneath it as cut"]}, "method": {"name": "r²SCAN on a slab", "program": "our DFT code", "known_error": "In our r²SCAN tests, work functions were 0.2 eV too low on average and up to 0.7 (37 faces of 16 crystals), and five elements' mean surface energies within 21% of measurement; compounds' are untested."}, "notes": ["The surface stress is rough: in our test on one face of a metal, it went from 0.8 to 1.9 N/m with the mesh and the thickness.", "The cut breaks 21.4 Ti–Ti (2.84 Å), 10.7 Ti–Al (2.80 Å) and 10.7 Ti–Si (2.78 Å) bonds per nm², for the two new faces together.", "The slab's two sides differ, so its energy and stress are their means, and any pair of numbers is in the order of the terminations.", "The slab is bare and stoichiometric. A learned potential (PET-OMat) chose its cut and starting positions, from which r²SCAN relaxed it, with its middle held. A reconstruction may have been missed, and no other thickness was tried."], "structure": {"cell": {"a": 5.685, "c": 4.571}, "sites": [["Ti", "3j", 0.494, 0.506, 0], ["Ti", "3k", 0.8366, 0.1634, 0.5], ["Al", "1a", 0, 0, 0], ["Si", "1d", "1/3", "2/3", 0.5]], "relaxed_in": "r²SCAN", "starting_structure": "a calculated one from the Alexandria database", "slab": {"atoms": 24, "thickness_A": 13.7, "surface_cell": {"a": 5.68, "b": 5.68, "gamma": 120.0}}}, "values": {"mean_surface_energy_J_per_m2": 2.12, "work_function_eV": [4.38, 4.23], "mean_tensile_surface_stress_averaged_over_directions_N_per_m": 1.7, "outer_atoms_move_out_from_slab_middle_A": [{"Ti": -0.12, "Al": 0.17}, {"Ti": -0.05, "Si": 0.04}]}, "ground_state": {"method": "r²SCAN", "program": "our DFT code", "energy_above_hull_meV_per_atom": 34, "magnetic_order": "none"}, "repeats": [{"of": "a slab", "report": ["VASP repeated this slab, with its atoms where our DFT code left them. Its figures, with our DFT code's in brackets, are: surface energy 2.12 J/m² (2.12 J/m²); surface stress 1.7 N/m (1.7 N/m); work function 4.38 and 4.23 eV (4.38 and 4.23 eV).", "Its runs were for 2 slabs together."]}], "run_times": {"this_property": ["The learned potential PET-OMat, first guess at the structure, which DFT may not use (8 atoms): 8 s on 4 vCPUs (AMD EPYC).", "The learned potential PET-OMat, screening and relaxations of candidate slabs, 3 runs (at most 112 atoms): from 46 s (1 face) to 3.3 min (12 faces) on 16 vCPUs (AMD EPYC), summing to 4.9 min.", "Our DFT code, r²SCAN relaxation in a fixed cell, 5 runs (cell with vacuum): from 23 s to 66 s (both of those: 24 atoms, 56 k-points, 5 steps) on 16 vCPUs, summing to 4.2 min.", "Our DFT code, r²SCAN single point, 5 runs (cell with vacuum): from 25 s (24 atoms, 100 k-points) to 74 s (32 atoms, 100 k-points) on 16 vCPUs, summing to 3.6 min.", "Our DFT code, r²SCAN single point, 3 runs (8 atoms): from 32 s (1,500 k-points) to 2.0 min (1,680 k-points) on 4 vCPUs (Intel Xeon), summing to 3.9 min.", "Together these used 3.7 vCPU-hours.", "These runs were for 5 cuts of its faces together."]}}